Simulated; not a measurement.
{"formula": "LaY2Sb3", "space_group": "Immm", "property": "plasma frequency and Fermi velocity", "method": {"name": "r²SCAN+rVV10", "program": "The DFT code and BoltzTraP2 26.3.1", "known_error": "In our tests on 28 metals, its plasma frequencies missed the measured ones by 13% in the median and were mostly too high, most of all in the magnets Fe and FeSn, at 1.7 and 2.6 times the measured."}, "notes": ["BoltzTraP2 interpolated the bands from 454 irreducible k-points. The sums over the Fermi surface are at 300 K, without spin–orbit coupling. The plasma frequency is Drude's, unscreened. All electrons are taken to have one mean free path λ, which isn't calculated. Correlations that make electrons heavier are left out."], "caution": "The crystal's structure or ground state is in some doubt; see the notes after the results.", "values": {"plasma_frequency_eV": 1.78, "rms_fermi_velocity_1e5_m_per_s": 6.04, "resistivity_times_mean_free_path_1e-16_ohm_m2": 95.6, "lowest_plasma_frequency_eV": 1.77, "highest_plasma_frequency_eV": 1.8, "resistivity_times_mean_free_path_along_best_axis_1e-16_ohm_m2": 93.3, "resistivity_times_mean_free_path_along_worst_axis_1e-16_ohm_m2": 97.5}, "structure": {"cell": {"a": 4.453, "b": 6.321, "c": 13.353}, "sites": [["La", "2a", 0, 0, 0], ["Y", "4i", 0, 0, 0.3351], ["Sb", "2d", 0.5, 0, 0.5], ["Sb", "4j", 0.5, 0, 0.1739]], "relaxed_in": "r²SCAN+rVV10", "starting_structure": "a calculated one from the Alexandria database"}, "ground_state": {"method": "r²SCAN+rVV10", "program": "dft", "energy_above_hull_meV_per_atom": 16, "magnetic_order": "none"}, "notes_on_the_results": {"notes": ["The plasma frequency is 1.80 eV along a, 1.77 along b and 1.77 along c, with a root mean square of 1.78. On their own k-mesh, these sums have 0.10 states per eV and atom at the Fermi level.", "The resistivity times λ is 93.3 × 10⁻¹⁶ Ω m² along a, 96.0 along b and 97.5 along c, with a harmonic mean of 95.6.", "The remaining notes are on the crystal's structure and ground state.", "Another structure of this formula, one from OQMD in space group P-3m1, lies 9 meV per atom below the crystal."]}, "run_times": {"this_property": ["r²SCAN+rVV10 single point with band energies (6 atoms, 243 k-points, bands at 77 k-points): 14 s on 4 vCPUs (AMD EPYC).", "r²SCAN+rVV10 single point with band energies, 4 runs (6 atoms, 243 k-points): from 8 s (bands at 192 k-points) to 10 s (bands at 320 k-points) on 16 vCPUs (AMD EPYC), summing to 36 s.", "BoltzTraP2, band interpolation and Boltzmann transport, 3 runs (6 atoms, 5 bands): from 4 s (192 irreducible k-points) to 6 s (454 irreducible k-points) on 4 vCPUs (AMD EPYC), summing to 16 s.", "Together these used 12 vCPU-minutes."]}}